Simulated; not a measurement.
{"material": "amorphous SiO₂/largely crystalline HfO₂ with an oxide layer of 75% Al and 25% Eu", "family": "dipole layers between amorphous silica and largely crystalline hafnia", "design": {"dopant": "Eu", "codopant": "Al", "share": 75}, "added_cations_1e14_per_cm2": {"Al": 5.44, "Eu": 1.81}, "method": "Learned potentials made this structure. NEP89 quenched the two films, and PET-MAD relaxed them, and then, with every mass set to 25 u, melted the middle of the stack at 5000 K, held it at 3200 K for 4.5 ps, cooled it to 1400 K in 9 ps and then to 100 K, and relaxed it. r²SCAN in VASP at 420 eV (PAW, Γ point, dipole correction) then relaxed it for up to 12 steps, towards 0.12 eV/Å. Atoms tagged 0 stayed where the potentials put them, and those tagged 2 moved as one body. A threshold shift is the vacuum step of a blank, which is the same stack with a layer of HfO₂, less this stack's. The learned potential is poor for open 4f shells, so it melted Y in place of Eu, and only the DFT relaxation tells the two apart. There Eu is trivalent, with its 4f electrons held in the core, so their levels are left out of the gap. Our DFT code has no PAW file of Eu, Gd or Yb with 4f in the core, so VASP calculated these cells. The undoped ones are our DFT code's.", "check_against_measurements": "This method missed its check: for six elements, differences between mean shifts were 0.32 V off, where 0.25 was allowed and predicting no change gives 0.44. That supports a large change's direction, and not its size. The other quantities are unchecked. Measured with Al alone, in other stacks: +40 mV for each 10¹⁴/cm² (Suarez-Segovia et al., IEEE Electron Device Letters), and +0.12 V for 0.56 nm of its oxide (Zheng et al., IEEE Transactions on Electron Devices, 2022). No measured shift was compared for Eu.", "limits": "There is no silicon channel, gate metal or fixed charge, and the layer was put at the interface by hand. The potentials have no explicit long-range electrostatics. PET-MAD's energies favour large dipoles more than r²SCAN's do, so it probably exaggerates differences between layers. The slab's free faces can set its gap. The melt's height is fixed by an assumed volume for each oxide, which the added thickness mostly repeats.", "note": "This is one small glass. Its step scatters from glass to glass by 0.6 to 1.2 V, depending on the layer, so only the mean of many is a prediction. A state's shares are of its weight inside VASP's PAW spheres, and another division would give other shares.", "zero_of_the_shifts": "The blank only adds HfO₂ to HfO₂, which should shift nothing, yet its vacuum step lies 0.26 ± 0.05 V from that of the stack with no layer, for an unknown cause. So the zero of these shifts is unsure by about that much, and those from the blank were mostly more negative than the measured ones.", "threshold_shift_of_all_cells_V": {"mean": 0.061, "standard_error": 0.088, "cells": 125, "mean_from_the_stack_with_no_layer": 0.329}, "r2SCAN": {"vacuum_step_hafnia_less_silica_eV": -0.329, "slab_gap_eV": 3.902, "highest_filled_state_shares": {"O": 0.94, "Si": 0.0, "Hf": 0.06, "Al": 0.0, "Eu": 0.0}, "lowest_empty_state_shares": {"O": 0.19, "Si": 0.0, "Hf": 0.81, "Al": 0.0, "Eu": 0.0}, "threshold_shift_V": -1.311, "largest_force_left_eV_per_angstrom": 0.857, "dopants": {"Al": {"effective_coordination_number": 3.85, "oxygen_bond_angstrom": 1.76, "share_of_its_oxygens_on_Si": 0.38, "share_of_its_oxygens_on_Hf": 0.52}, "Eu": {"effective_coordination_number": 4.73, "oxygen_bond_angstrom": 2.277, "share_of_its_oxygens_on_Si": 0.56, "share_of_its_oxygens_on_Hf": 0.33}}, "Si_O_Si_bridges": 42, "oxygens_on_one_Si": 12, "O_O_bonds": 0}, "HSE06_on_that_structure": {"slab_gap_eV": 4.927}, "structure_from_the_learned_potentials": {"cell_angstrom": [10.5, 10.5, 29.0], "elements": "O O Si O Si O Si O O O O Si O Si O O Si O O O O O O Si O O O O Si O O O Si Si Si O O Si O O Si O Si O O Si Si O O Si O Si Si O Si Si O O O O O O O O O O O Si O O Si Si O O Hf Hf O O O Hf Hf O O O O Hf Hf O Hf O Hf Hf O O O O O O O Hf Hf O O O O O O O O O Hf Hf O O O Hf Hf O O Hf O Hf O O O O Hf O Hf Hf O Hf Hf O O O O O Hf O Hf O O O Al O Al O Al O O Eu Al Al O Al O O Eu O O O O O", "tags": "00001100111011010101000000110000100001011011001110101111010001100100101011122122111212212221211121221111211112211212122221222111222112221212122111111111111111111111", "positions_angstrom": [[2.664, 7.051, 7.605], [5.564, 3.476, 8.077], [6.219, 0.589, 7.107], [2.446, 10.055, 9.017], [5.318, 3.754, 14.283], [8.736, 8.97, 11.764], [6.163, 3.412, 6.576], [1.375, 8.033, 5.572], [10.009, 6.256, 14.826], [6.966, 7.003, 10.263], [1.54, 5.506, 10.623], [8.824, 4.387, 7.394], [5.516, 8.016, 12.072], [7.623, 4.062, 13.337], [7.292, 1.156, 8.219], [9.58, 6.638, 9.866], [5.41, 6.345, 6.083], [4.312, 7.324, 9.824], [6.736, 7.254, 5.773], [0.027, 10.258, 10.193], [0.376, 8.959, 7.824], [8.032, 5.595, 8.074], [9.531, 3.603, 8.634], [0.558, 3.048, 8.656], [3.46, 4.846, 8.655], [6.916, 9.828, 6.372], [7.937, 5.386, 12.596], [5.765, 1.748, 10.274], [0.179, 8.973, 6.226], [4.008, 6.889, 5.389], [3.392, 2.081, 8.677], [5.607, 4.732, 5.759], [2.112, 4.024, 11.016], [7.649, 8.38, 6.564], [3.836, 6.4, 8.532], [9.908, 4.815, 6.254], [5.872, 1.86, 6.11], [9.325, 10.368, 11.3], [5.21, 6.528, 7.681], [1.279, 8.005, 10.156], [9.129, 1.423, 13.877], [7.77, 8.082, 8.175], [5.681, 8.064, 10.455], [0.036, 6.894, 12.311], [9.162, 8.438, 5.927], [3.307, 0.58, 8.054], [8.133, 6.824, 9.13], [9.819, 0.771, 12.569], [10.237, 1.153, 15.089], [0.934, 4.253, 6.148], [2.073, 3.775, 12.562], [4.21, 3.451, 8.94], [6.807, 0.617, 9.763], [0.543, 8.566, 14.352], [1.003, 9.348, 9.279], [0.557, 7.018, 13.87], [0.987, 2.714, 5.527], [3.863, 3.597, 10.655], [1.383, 4.032, 7.678], [1.86, 5.415, 5.515], [4.829, 0.07, 7.803], [1.234, 3.001, 10.121], [8.142, 0.753, 10.628], [2.594, 0.757, 6.599], [7.766, 3.491, 6.595], [8.8, 3.002, 13.542], [0.278, 0.039, 5.719], [2.464, 6.873, 5.985], [6.124, 9.581, 9.95], [0.528, 1.597, 7.908], [0.457, 6.75, 10.747], [1.073, 1.298, 6.378], [3.545, 8.717, 18.337], [8.582, 10.358, 17.264], [8.424, 1.592, 18.385], [2.507, 8.666, 23.191], [1.037, 8.669, 21.797], [0.303, 7.645, 19.763], [9.008, 8.677, 21.59], [2.509, 1.664, 23.19], [5.654, 8.696, 18.916], [2.656, 6.297, 19.286], [5.258, 6.953, 19.893], [1.361, 10.418, 23.611], [6.173, 8.612, 16.947], [2.508, 5.162, 23.188], [10.425, 3.416, 22.075], [5.05, 0.4, 17.382], [7.762, 5.168, 23.175], [3.806, 6.915, 23.56], [5.171, 6.917, 22.085], [1.16, 1.452, 19.448], [3.805, 10.415, 23.566], [3.339, 8.165, 15.489], [9.903, 8.019, 17.163], [5.415, 4.804, 17.717], [9.008, 1.667, 21.593], [6.699, 1.604, 19.167], [1.04, 5.165, 21.792], [5.169, 10.416, 22.087], [4.28, 5.287, 19.395], [6.071, 3.407, 12.771], [5.05, 10.277, 20.012], [1.926, 10.235, 19.961], [3.754, 8.67, 21.605], [7.944, 6.075, 16.67], [8.451, 3.733, 18.446], [4.707, 3.375, 19.925], [9.869, 0.301, 19.555], [6.283, 8.668, 21.791], [5.172, 3.416, 22.084], [10.075, 9.541, 15.79], [0.392, 3.322, 19.981], [6.286, 1.665, 21.798], [2.796, 0.782, 15.233], [10.427, 6.917, 22.073], [2.28, 8.235, 19.856], [9.058, 6.92, 23.543], [6.615, 10.414, 23.609], [7.76, 8.668, 23.176], [9.011, 5.169, 21.59], [6.757, 0.09, 15.99], [1.361, 3.417, 23.611], [9.057, 10.419, 23.553], [3.757, 1.663, 21.604], [2.671, 1.829, 18.133], [4.722, 1.502, 19.095], [1.812, 3.529, 15.36], [7.763, 1.666, 23.18], [10.423, 10.419, 22.078], [3.806, 3.412, 23.56], [3.378, 9.724, 16.535], [9.411, 8.86, 19.014], [6.286, 5.168, 21.79], [6.616, 3.42, 23.606], [1.364, 6.914, 23.606], [0.127, 5.226, 17.487], [9.056, 3.418, 23.546], [1.43, 1.854, 16.232], [3.757, 5.163, 21.604], [7.098, 4.193, 17.025], [1.039, 1.668, 21.796], [6.617, 6.918, 23.604], [6.221, 6.978, 14.554], [9.752, 6.333, 16.566], [7.756, 0.746, 14.351], [7.104, 7.511, 15.945], [4.914, 2.472, 15.083], [2.367, 4.541, 14.088], [5.132, 10.156, 14.872], [4.176, 4.868, 14.103], [7.689, 7.535, 12.903], [4.232, 1.043, 14.282], [4.954, 2.41, 11.616], [0.019, 2.249, 17.76], [10.224, 3.958, 18.496], [7.574, 8.456, 19.248], [7.337, 2.132, 16.681], [4.252, 7.286, 13.866], [1.239, 10.167, 16.847], [4.093, 1.415, 12.64], [2.022, 6.28, 13.891], [6.808, 4.271, 14.836], [8.151, 8.721, 15.134]]}, "structure_after_r2SCAN": {"cell_angstrom": [10.5, 10.5, 29.0], "elements": "O O Si O Si O Si O O O O Si O Si O O Si O O O O O O Si O O O O Si O O O Si Si Si O O Si O O Si O Si O O Si Si O O Si O Si Si O Si Si O O O O O O O O O O O Si O O Si Si O O Hf Hf O O O Hf Hf O O O O Hf Hf O Hf O Hf Hf O O O O O O O Hf Hf O O O O O O O O O Hf Hf O O O Hf Hf O O Hf O Hf O O O O Hf O Hf Hf O Hf Hf O O O O O Hf O Hf O O O Al O Al O Al O O Eu Al Al O Al O O Eu O O O O O", "tags": "00001100111011010101000000110000100001011011001110101111010001100100101011122122111212212221211121221111211112211212122221222111222112221212122111111111111111111111", "positions_angstrom": [[2.664, 7.051, 7.605], [5.564, 3.476, 8.077], [6.219, 0.589, 7.107], [2.446, 10.055, 9.017], [5.387, 3.36, 14.381], [8.798, 8.855, 11.544], [6.163, 3.412, 6.576], [1.375, 8.033, 5.572], [10.543, 5.98, 14.97], [6.945, 6.95, 10.241], [1.561, 5.52, 10.58], [8.824, 4.387, 7.394], [5.545, 8.034, 12.042], [7.596, 3.848, 13.325], [7.292, 1.156, 8.219], [9.566, 6.6, 9.914], [5.41, 6.345, 6.083], [4.302, 7.331, 9.808], [6.736, 7.254, 5.773], [0.008, 10.315, 10.078], [0.376, 8.959, 7.824], [8.032, 5.595, 8.074], [9.531, 3.603, 8.634], [0.558, 3.048, 8.656], [3.46, 4.846, 8.655], [6.916, 9.828, 6.372], [7.962, 5.176, 12.624], [5.694, 1.669, 10.281], [0.179, 8.973, 6.226], [4.008, 6.889, 5.389], [3.392, 2.081, 8.677], [5.607, 4.732, 5.759], [2.112, 4.04, 11.011], [7.649, 8.38, 6.564], [3.836, 6.4, 8.532], [9.908, 4.815, 6.254], [5.872, 1.86, 6.11], [9.319, 10.305, 11.189], [5.21, 6.528, 7.681], [1.235, 8.029, 10.192], [9.074, 1.172, 13.779], [7.77, 8.082, 8.175], [5.675, 8.05, 10.441], [0.129, 6.803, 12.389], [9.162, 8.438, 5.927], [3.307, 0.58, 8.054], [8.144, 6.821, 9.134], [9.853, 0.624, 12.48], [10.21, 0.908, 14.97], [0.934, 4.253, 6.148], [2.056, 3.8, 12.552], [4.21, 3.451, 8.94], [6.783, 0.591, 9.753], [0.715, 8.465, 14.382], [1.004, 9.347, 9.271], [0.807, 6.918, 13.916], [0.987, 2.714, 5.527], [3.862, 3.576, 10.651], [1.383, 4.032, 7.678], [1.86, 5.415, 5.515], [4.829, 0.07, 7.803], [1.238, 3.013, 10.114], [8.104, 0.727, 10.634], [2.594, 0.757, 6.599], [7.766, 3.491, 6.595], [8.751, 2.762, 13.515], [0.278, 0.039, 5.719], [2.464, 6.873, 5.985], [6.128, 9.546, 9.888], [0.528, 1.597, 7.908], [0.461, 6.739, 10.788], [1.073, 1.298, 6.378], [3.725, 8.443, 18.513], [8.405, 10.207, 16.755], [8.486, 1.225, 18.129], [3.055, 7.966, 23.194], [1.585, 7.969, 21.8], [0.619, 6.873, 19.816], [9.556, 7.977, 21.593], [3.057, 0.964, 23.193], [5.967, 8.124, 18.823], [3.007, 5.731, 19.341], [5.633, 6.359, 19.87], [1.91, 9.717, 23.614], [6.349, 8.393, 16.855], [3.056, 4.462, 23.191], [10.973, 2.715, 22.078], [5.043, 0.145, 17.353], [8.31, 4.468, 23.178], [4.354, 6.215, 23.564], [5.719, 6.216, 22.088], [1.021, 0.792, 19.137], [4.353, 9.715, 23.569], [3.242, 8.206, 15.782], [10.072, 7.792, 17.26], [5.577, 4.449, 17.67], [9.556, 0.966, 21.596], [6.851, 1.071, 19.01], [1.588, 4.465, 21.795], [5.717, 9.716, 22.091], [4.628, 4.702, 19.445], [6.059, 3.178, 12.792], [5.545, 9.641, 20.005], [1.333, 9.406, 19.89], [4.302, 7.97, 21.608], [8.136, 5.845, 16.563], [8.532, 3.363, 18.488], [5.128, 2.796, 19.923], [9.615, -0.185, 19.093], [6.832, 7.967, 21.795], [5.72, 2.715, 22.088], [10.035, 9.242, 15.801], [0.55, 2.651, 19.936], [6.834, 0.964, 21.801], [2.816, 0.533, 15.338], [10.975, 6.216, 22.077], [2.541, 7.583, 19.875], [9.607, 6.22, 23.546], [7.163, 9.714, 23.613], [8.309, 7.968, 23.18], [9.56, 4.468, 21.593], [6.584, 0.169, 15.86], [1.909, 2.716, 23.615], [9.605, 9.719, 23.556], [4.306, 0.963, 21.607], [2.827, 1.096, 18.357], [4.911, 0.931, 19.263], [1.74, 3.341, 15.278], [8.311, 0.965, 23.184], [10.971, 9.719, 22.081], [4.354, 2.712, 23.564], [3.256, 9.674, 16.912], [9.739, 8.281, 19.262], [6.834, 4.468, 21.794], [7.164, 2.72, 23.609], [1.912, 6.214, 23.609], [0.138, 4.931, 17.657], [9.604, 2.718, 23.549], [1.299, 1.642, 16.014], [4.306, 4.462, 21.608], [7.316, 4.0, 17.032], [1.588, 0.967, 21.799], [7.165, 6.218, 23.608], [6.291, 6.861, 14.508], [9.972, 6.092, 16.615], [7.722, 0.418, 14.164], [7.294, 7.29, 15.843], [5.178, 1.943, 15.06], [2.429, 4.461, 14.122], [5.136, 9.861, 14.604], [4.189, 4.376, 14.348], [7.76, 7.381, 12.77], [4.141, 0.731, 14.211], [4.873, 2.327, 11.623], [0.075, 2.029, 17.624], [10.315, 3.587, 18.615], [7.893, 7.825, 19.12], [7.369, 2.023, 16.553], [4.378, 7.648, 14.05], [1.091, 10.156, 17.04], [3.96, 1.377, 12.664], [2.319, 6.255, 13.815], [6.843, 4.011, 14.86], [8.575, 8.117, 14.971]]}, "run_times": ["melt and quench of 2 cells with the learned potential PET-MAD, 64 runs (164 atoms): 3,118 to 6,490 s each on 4 vCPUs (AMD EPYC).", "r²SCAN relaxation in VASP, 128 runs (164 atoms): 824 to 10,440 s each on 16 vCPUs (AMD EPYC, Intel Xeon).", "HSE06 single point in VASP, 4 runs (164 atoms): 1,146 to 2,116 s each on 16 vCPUs (AMD EPYC)."]}